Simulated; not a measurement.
{"formula": "CuAlS2", "space_group": "I-42d", "property": "each d shell's own U and V, and the gap and moments with them", "method": {"name": "linear response for U and V in r²SCAN, starting from the crystal as relaxed in r²SCAN", "program": "dft", "settings": {"element": "Cu"}, "run_in": "r²SCAN+U+V", "as_run": ["Linear response in the DFT code, in r²SCAN, gives this crystal no U. Cu has a full d shell, with every orbital at least 97% filled, and a full shell barely responds to a shift of its levels, so that a U from it would mean nothing."], "in_general": "U, the repulsion within a d shell, and V, that with the ligands' p shells, come from their occupations' response to shifted levels, self-consistently in r²SCAN, on the ground state's structure and magnetic order. A U belongs to its functional and orbitals, here the 2+ ions'. Gaps missed measured ones by 0.4 eV on average in chlorides, bromides and chalcogenides, and 1 in oxides. MnF₂'s is over 3 eV too narrow. The DFT code calculates the states, their responses and each U and V. Our own scripts take means, gaps and orbitals' shares from its outputs, and the middle of any V that it gives only as a range."}, "values": {"mean_U_by_linear_response_in_r²SCAN_in_eV": null, "mean_V_to_the_ligands_by_linear_response_in_r²SCAN_in_eV": null, "band_gap_by_r²SCAN+U+V_in_eV": null, "band_gap_by_r²SCAN+U_with_its_own_U_and_no_V_in_eV": null, "largest_moment_of_an_atom_by_r²SCAN+U+V_in_μB": null}, "structure": {"cell": {"a": 5.294, "c": 10.478}, "sites": [["Cu", "4a", 0, 0, 0], ["Al", "4b", 0, 0, 0.5], ["S", "8d", 0.2568, 0.25, 0.125]], "relaxed_in": "r²SCAN", "starting_structure": "a measured one from the Crystallography Open Database"}, "notes_on_the_results": {"notes": ["Linear response in the DFT code, in r²SCAN, gives this crystal no U. Cu has a full d shell, with every orbital at least 97% filled, and a full shell barely responds to a shift of its levels, so that a U from it would mean nothing."]}, "run_times": {"this_calculation": ["r²SCAN+U+V ground state (8 atoms, 3×3×3 k-mesh): 4 s on 4 vCPUs (Intel Xeon)."]}}